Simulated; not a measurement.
{"formula": "LaRh3P", "space_group": "I4mm", "property": "orbital make-up of the electronic states", "method": {"name": "r²SCAN, with Löwdin's projections of the states", "program": "our DFT code", "known_error": "In our tests on 61 crystals, our DFT code and VASP agreed within 0.05 eV on a centre and 1 point on a share nine times in ten, but another choice of orbitals often changes a share by 10 to 60% of itself, and typically moves a centre by 0.1 eV, or by 0.3 for an early metal's d and 0.7 for a metal's p."}, "notes": ["Our DFT code projects the states on free atoms' orbitals, made orthogonal by Löwdin's method, and our own script averages over energy, so counts and shares are approximate.", "A shell's centre is the mean energy of the middle 80% of its filled states, over all its element's atoms, and its marks are the means around their 10% and 90% points. Its count includes its share of the bonds, so a formally empty shell has one too.", "Energies are from the Fermi level, and states are counted down to −12 eV, or −17 for La 5d and P 3p. A shell may have gaps between its marks, so its centre is a mean and needn't be a level. Weight in a distant band can pull a mark far out, and the centre too.", "Densities of states are of both spins, and are converged to about 5%, except beside narrow peaks and in dips. Those at the Fermi level are averaged over about 0.1 eV, so beside a steep edge they take in its tail.", "The rest of the states lies in shells that aren't named, such as most elements' outer s, or in no orbital, as between the atoms. Most metals' empty p shells aren't projected on, so their neighbours' counts and shares take in part of that weight.", "The d shell of La is wide enough to take in part of the neighbours' states, so its weight in the filled states and at the Fermi level can be too high.", "The f shell of La is empty in the free atom, so its count is mixed in from other states, and its weight in the filled states and at the Fermi level depends much on the projection."], "structure": {"cell": {"a": 4.081, "c": 10.392}, "sites": [["La", "2a", 0, 0, 0], ["Rh", "2a", 0, 0, 0.4297], ["Rh", "4b", 0, 0.5, 0.2485], ["P", "2a", 0, 0, 0.6452]], "relaxed_in": "r²SCAN", "starting_structure": "a calculated one from the Alexandria database"}, "values": {"filled_shells": {"La 5d": {"electrons_per_atom": 2.1, "centre_eV": -2.66, "lower_mark_eV": -6.8, "upper_mark_eV": -0.6}, "La 4f": {"electrons_per_atom": 0.2, "centre_eV": -1.67, "lower_mark_eV": -4.1, "upper_mark_eV": -0.3}, "Rh 4d": {"electrons_per_atom": 8.3, "centre_eV": -2.38, "lower_mark_eV": -4.7, "upper_mark_eV": -0.7}, "P 3p": {"electrons_per_atom": 3.3, "centre_eV": -4.96, "lower_mark_eV": -6.1, "upper_mark_eV": -1.7}}, "states_at_the_fermi_level_per_eV_per_atom": 0.5, "mean_states_per_eV_per_atom_in_ranges_from_the_fermi_level": {"−1.5 to 0 eV": 1.19, "−0.3 to 0 eV": 0.81, "0 to 0.3 eV": 0.38, "0 to 1.5 eV": 0.46}, "shares_at_the_fermi_level_percent": {"Rh 4d": 64, "P 3p": 10, "La 5d": 8, "La 4f": 3, "the rest": 15}, "states_at_the_fermi_level_per_eV_per_atom_of_its_element": {"La 5d": 0.21, "La 4f": 0.07, "Rh 4d": 0.54, "P 3p": 0.25}}, "ground_state": {"method": "r²SCAN", "program": "our DFT code", "energy_above_hull_meV_per_atom": 0, "magnetic_order": "none"}, "notes_on_the_results": {"notes": ["Within 1.5 eV of the Fermi level the density of states, per eV and atom and averaged over about 0.1 eV, is highest (1.84) at −1.05 eV. Within 1.5 eV of the Fermi level it is lowest (0.26) at +0.45 eV."]}, "run_times": {"this_property": ["Our DFT code, r²SCAN single point with density of states (5 atoms, 9×9×9 k-mesh, 17×17×17 k-mesh for the density of states): 47 s on 4 vCPUs (AMD EPYC)."]}}